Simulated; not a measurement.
{"formula": "ScMnFe4", "space_group": "F-43m", "property": "optical response and colour of a metal", "method": {"name": "r²SCAN", "program": "dft", "known_error": "In our tests on 21 metals, its reflectance near 633 nm missed the measured one by 4 percentage points in the median, but by 19 to 28 in copper, TiN and AuAl₂, and in an earlier test by 38 in VN."}, "notes": ["The spectrum is that of independent particles, without local fields or spin–orbit coupling. The free electrons' damping isn't calculated, but taken as 0.1 eV. The transitions between bands are smeared by 0.1 eV, and their lifetimes, which would smooth peaks and dips, are left out.", "A reflectance is a flat surface's at normal incidence, and the colour is that of its mirror reflection in daylight. They and ε are means over polarisations. The film is free-standing and has that mean ε, and the sunlight is AM1.5G. The sphere is far smaller than the wavelength, and a value for a range is a mean over photon energy.", "These are the figures of the magnetic order that is given, and can change much with that order. The plasma energy and colour can be far off if the moments are false.", "The lowest plasmon is taken as the first energy at which ε₁ rises through zero with an ε₂ under 2, or under 5 if that zero is sharp. The strongest peak of energy loss can lie far higher. Over 8 eV ε₁ often grazes zero, so the plasmon can be many eV wide, and another zero could have counted. Its energy hasn't been tested against measurement.", "The remaining notes are on the crystal's structure and ground state.", "r²SCAN puts the magnetic metals Cr, Fe and Co too low in energy beside many of their compounds, so one that has been made can seem unstable, most of all where that element is among its competing phases.", "r²SCAN can give a metal moments that are too large, or that the real one lacks, and can choose the wrong order."], "structure": {"cell": {"a": 6.95}, "sites": [["Sc", "4a", 0, 0, 0], ["Mn", "4c", 0.25, 0.25, 0.25], ["Fe", "16e", 0.6249, 0.6249, 0.6249]], "relaxed_in": "r²SCAN", "starting_structure": "a calculated one from the Alexandria database"}, "values": {"unscreened_plasma_energy_of_free_electrons_eV": 3.51, "lowest_plasmon_eV": 9.19, "interband_onset_eV": null, "reflectance_percent": {"450 nm": 54, "550 nm": 54, "633 nm": 58, "650 nm": 57}, "permittivity_at_633_nm": {"ε1": -2.3, "ε2": 23}, "interband_ε2": {"0.5 eV": 50, "0.75 eV": 51, "1 eV": 43, "1.25 eV": 31, "1.5 eV": 23, "2 eV": 22, "3 eV": 13, "5 eV": 8.7}, "plasmonic_quality_−ε1/ε2_at_633_nm": 0.1, "colour_CIELAB": {"L*": 79, "a*": 1, "b*": 2, "C*": 3}, "sunlight_absorbed_by_an_opaque_piece_percent": 41, "daylight_through_a_10_nm_film_percent": 23, "absorption_of_a_small_sphere_in_water_um2_per_um3": {"400 to 700 nm": 16, "700 to 1350 nm": 5.2}, "mean_interband_ε2_from_800_to_2500_nm": 39}, "ground_state": {"method": "r²SCAN", "program": "dft", "energy_above_hull_meV_per_atom": 71, "magnetic_order": "ferrimagnetic"}, "notes_on_the_results": {"notes": ["The mean ε₁ first rises through zero at 0.68 eV, but with an ε₂ of 52 that is too damped to count as a plasmon. The lowest zero that is sharp, or has little loss, is the plasmon at 9.19 eV.", "The mean ε₂ of the transitions between bands is already over 1 at 0.3 eV, the lowest energy that is looked at, so no onset is given. A clear window, in which it stays under 1 just above the plasmon, is looked for only where the plasmon lies under 5 eV.", "The absorption of a small sphere of it in water has no strong, clear peak between 0.5 and 5 eV, but rises to 62 μm² per μm³ by 5 eV. The sphere's plasmon needs ε₁ near −3.5 and a small ε₂."]}, "run_times": {"this_property": ["r²SCAN single point with independent-particle optics (6 atoms, 1,024 k-points, 110 bands, k·p interpolation between the k-points, spin-polarised): 78 s on 4 vCPUs (AMD EPYC)."]}}